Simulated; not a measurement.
{"formula": "ErNi4Au", "space_group": "F-43m", "property": "plasma frequency and Fermi velocity", "method": {"name": "r²SCAN", "program": "Our DFT code and BoltzTraP2 26.3.1", "known_error": "In our tests on 28 metals, its plasma frequencies missed the measured ones by 13% in the median and were mostly too high, most of all in the magnets Fe and FeSn, at 1.7 and 2.6 times the measured."}, "notes": ["BoltzTraP2 interpolated the bands from 220 irreducible k-points. The sums over the Fermi surface are at 300 K, without spin–orbit coupling. The plasma frequency is Drude's, unscreened. All electrons are taken to have one mean free path λ, which isn't calculated. Correlations that make electrons heavier are left out.", "These are the figures of the magnetic order that is given, and can change much with that order.", "The remaining notes are on the crystal's structure and ground state.", "Er is calculated as trivalent, with its 4f electrons held in the core, so their moment and levels are left out. Its PAW file is pslibrary's, regenerated with an added f projector that was set by agreement with VASP.", "The ground state's values with spin–orbit coupling are our DFT code's without it, plus the changes that VASP finds in r²SCAN, since our DFT code can't add it with our PAW files that hold 4f electrons in the core."], "caution": "The crystal's structure or ground state is in some doubt; see the notes after the results.", "values": {"plasma_frequency_eV": 3.17, "rms_fermi_velocity_1e5_m_per_s": 2.38, "resistivity_times_mean_free_path_1e-16_ohm_m2": 15.0, "spin_polarisation_of_current_percent": -7}, "structure": {"cell": {"a": 6.881}, "sites": [["Er", "4a", 0, 0, 0], ["Ni", "16e", 0.6242, 0.6242, 0.6242], ["Au", "4c", 0.25, 0.25, 0.25]], "relaxed_in": "r²SCAN", "starting_structure": "a calculated one from the Materials Project"}, "ground_state": {"method": "r²SCAN", "program": "our DFT code", "energy_above_hull_meV_per_atom": 12, "magnetic_order_without_4f_moments": "ferromagnetic"}, "notes_on_the_results": {"notes": ["The mean plasma frequency is 2.17 eV for the majority spin and 2.32 eV for the minority spin, which add in squares. In these sums the two spins have 0.12 and 0.80 states per eV and atom, with root-mean-square velocities of 4.52 and 1.86 × 10⁵ m/s. With one relaxation time, the current's spin polarisation is 7%, in favour of the minority spin.", "The remaining notes are on the crystal's structure and ground state.", "DFT often gives a metal weak moments, outside its 4f shells, that the real one lacks, so this one's may not be real."]}, "run_times": {"this_property": ["Our DFT code, r²SCAN single point with band energies, 2 runs (6 atoms, 10×10×10 k-mesh, spin-polarised): 21 s (bands at 45 k-points) and 31 s (bands at 104 k-points) on 4 vCPUs (AMD EPYC).", "Our DFT code, r²SCAN single point with band energies, 3 runs (6 atoms, 10×10×10 k-mesh, spin-polarised): from 17 s (bands at 220 k-points) to 24 s (bands at 320 k-points) on 16 vCPUs (AMD EPYC), summing to 61 s.", "BoltzTraP2, band interpolation and Boltzmann transport, 3 runs (6 atoms): from 10 s (13 bands, 45 irreducible k-points) to 11 s (14 bands, 220 irreducible k-points) on 4 vCPUs (AMD EPYC), summing to 31 s.", "Together these used 22 vCPU-minutes."]}}